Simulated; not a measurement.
{"property": "adsorption energy beyond DFT", "adsorbate": "aniline", "adsorbate_name": "aniline", "adsorbate_formula": "C6H7N", "surface": "bare TiN(100)", "series": ["Adsorption of ammonia and the primary amines, RNH2, on bare TiN(100), changing the group R", "Adsorption of substituted benzenes on bare TiN(100), changing the substituent", "Adsorption of aniline on the bare (100) faces of cubic nitrides and carbides, changing the compound", "Adsorption of aniline on the metals, nitrides and oxides that meet in selective deposition, changing the surface"], "definition": "The energy of the slab with one adsorbate, less those of the relaxed clean slab and the free adsorbate, so that a negative one means binding. It has no zero-point, thermal or spin–orbit term.", "slab": "The slab was cut from the bulk crystal, with 4 atomic layers. The lowest 2 are held at the bulk's places. Its cell has 52 Ti and 52 N, and one adsorbate on one side, which is 0.86 per nm².", "structures": "A value beyond DFT is from single points on r²SCAN+rVV10's lattice and structures, and not at its own minimum. The structure with the adsorbate is the lowest found in which it stays whole, from poses that learned potentials proposed. Its N is bonded to 1 Ti of the surface.", "methods": {"RPA": "Exact exchange and the RPA's correlation on PBEsol's orbitals, with PAW, cutoffs of 570 eV for the orbitals and 200 eV for the response, and the DFT code's own corrections for that cutoff and for the mesh. It takes the whole slab, without spin, in a cell 22 Å high, with a shifted 2×2 mesh, and the free adsorbate in a box. The slab has Fermi–Dirac smearing of 0.1 eV.", "the functionals": "Plane-wave PAW DFT, with a dipole correction and Gaussian smearing of 0.2 eV, extrapolated to none. r²SCAN+rVV10 relaxed the slabs at a cutoff of 570 eV with a shifted 2×2 mesh, and their energies are single points with a Γ-centred 3×3 mesh. rev-vdW-DF2 and vdW-DF2 each relaxed the lowest structure and its references again, with no search of its own (so a looser form may be lower in it) and with the slab scaled to its own lattice, at 510 eV (570 for vdW-DF2). The free adsorbate is in a box, at Γ with 0.01 eV of smearing, relaxed from a conformer that the learned potential OrbMol chose. The DFT code's cutoffs are the middle of a smooth edge, and its single points have its search for lower electronic states. The slab's runs have no spin."}, "known_errors": {"beyond DFT": "This sort of face and adsorbate is unchecked against measurements. In tests of convergence alone, a finer mesh or a higher response cutoff moved the RPA by 0.01 eV (1%) on average.", "the functionals": "Against 5 measured energies of small molecules on RuO₂, IrO₂ and TiN, r²SCAN+rVV10 failed our check. It missed them by 0.47 eV on average (41% of their mean), mostly binding too strongly. The other methods' errors in the energies were 31% in rev-vdW-DF2, 17% in vdW-DF2 and 36% in RPBE. Against the RPA on its own structures, on Cu, Ru, Mo and TiN, r²SCAN+rVV10 bound molecules more strongly by 0.42 eV on average (44%, in 38 cases), and atoms and radicals by 0.45 eV (12%, in 17). rev-vdW-DF2 did so by 21% and 13%. In 70 random cases, two searches that were at least as thorough as this one differed by over 0.05 eV in five (by up to 1.2 eV, or about 50%), and in a sixth only one of them found a minimum with the molecule whole. So a lower structure is missed in a few per cent or more. In 25 cases, 1.3 to 2 times the area moved the energy by 0.02 eV on average (1%), and 0.19 at most. On ten metallic faces two more held layers moved CO's and O's energies by 0.06 eV on average (2%), and by 0.13 at most. "}, "doubts": ["Some of these results are doubtful; see the notes after them."], "adsorption_energy_eV": {"RPA": -1.13, "r²SCAN+rVV10": -1.35, "rev-vdW-DF2": -1.16, "vdW-DF2": -1.0}, "agreement": "All the methods agree on the sign.", "structure": {"about": "In Å, from the slab's nearest atom, with z along the outward normal.", "cell_ang": [[10.77, 0.0, 0.0], [0.0, 10.77, 0.0], [0.0, 0.0, 27.0]], "adsorbate": ["N 0.00 -0.03 2.37", "C 0.46 -1.30 2.80", "C -0.44 -2.34 2.96", "C 0.03 -3.64 3.15", "C 1.40 -3.90 3.20", "C 2.29 -2.83 3.10", "C 1.83 -1.54 2.90", "H 0.60 0.73 2.64", "H -0.96 0.16 2.62", "H -1.51 -2.15 2.90", "H -0.68 -4.46 3.24", "H 1.76 -4.91 3.34", "H 3.36 -3.02 3.16", "H 2.53 -0.71 2.80"], "nearest_atoms_of_the_slab": ["Ti 0.00 0.00 0.00", "N -2.08 -0.42 0.10", "N 0.42 -2.09 0.03", "N 2.08 0.42 0.09", "Ti -1.65 -2.50 -0.06", "Ti 2.49 -1.67 -0.04", "N -0.42 2.08 0.10", "N -1.24 -4.56 0.09", "N 2.91 -3.74 0.07", "Ti 0.83 -4.15 -0.05", "Ti 1.67 2.49 -0.07", "N 4.56 -1.25 0.10", "Ti -2.49 1.66 -0.07", "N 1.25 -6.22 0.09", "Ti 4.98 -3.32 -0.07", "Ti 4.15 0.82 -0.07", "N -3.73 -2.91 0.09", "Ti 3.32 -5.80 -0.07"]}, "notes_on_the_results": {"doubts": ["In the runs for the RPA, the DFT code warned of density in vacuum."]}, "run_times": ["the RPA on PBEsol's orbitals, in the DFT code, 2 runs (14 to 118 atoms): 38 to 212 s each on one H200.", "the RPA on PBEsol's orbitals, in the DFT code (104 atoms): 227 s on one H100."]}